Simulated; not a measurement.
{"title": "PF₃ breaking its P–F bond, on bare β-Si₃N₄(10-10)", "sort": "an etchant's dissociation", "process": "chemical etching, by neutral molecules or atoms in a vacuum, with no ions, light or solvent", "equation": "the surface + PF₃(g) → F (on 1 Si) + PF₂ (on 1 N), with the surface's N44–Si80 and N45–Si81 parted", "notation": "A star marks an atom that is bound to the rest of the solid, a dot a dangling bond, and (g) one molecule or atom in the gas.", "surface": "bare β-Si₃N₄(10-10).", "molecules": ["PF₃, phosphorus trifluoride"], "series": [{"series": "A molecule breaks one of its bonds on a bare surface (the surface: bare β-Si₃N₄(10-10))", "what_changes": "the etchant", "here": "PF₃"}, {"series": "A molecule breaks one of its bonds on a bare surface (the etchant: PF₃)", "what_changes": "the surface and its site", "here": "bare β-Si₃N₄(10-10)"}], "method": {"slab": "The slab was cut from the bulk crystal, with six planes of Si. Its lowest layers are held at the bulk's places, and their cut bonds are capped with H. Its top was annealed with the learned potential PET-MAD-S 1.6, and r²SCAN+rVV10 then chose among several forms. For this record DFT relaxed all but the 48 held atoms of the slab's 96 (Si₃₆N₄₈H₁₂), in a periodic cell of 11.56 by 11.56 Å at 98° (1.32 nm²) that is 25 Å high. The cell's sides and the held atoms' places were set beforehand, with our DFT code, another plane-wave PAW code.", "dft": "Plane-wave PAW DFT in VASP 6.6.1, with a cutoff of 500 eV, the Γ point alone, Gaussian smearing of 0.01 eV and a dipole correction. Each gas is one molecule in a box, at the same cutoff. The PAW datasets are VASP's F_GW_new, H_GW, N_GW_new, P_h and Si, whose projectors are applied in real space on slabs. Structures were converged on r²SCAN+rVV10's own forces, to 0.03 eV/Å unless a doubt says otherwise, by our optimiser, in which a learned potential only chooses the next point. Each energy is then a single point from a fresh start, with its total moment held at a whole number. Where a closed shell on a slab had orbitals that polarise easily, or a narrow gap, a start with opposed moments was tried too, and a triplet if that won, if the gap was narrow or, in r²SCAN+rVV10, if one atom had filled and empty levels close together. A molecule with a small gap was tried at other total moments. Other methods began from r²SCAN+rVV10's moments, and on a slab kept an open shell's total. The lowest state is given, and that search can miss a lower one. The values in HSE06-D3(BJ), rev-vdW-DF2 and RPBE are such single points on r²SCAN+rVV10's structures, and not those methods' own minima or saddles. RPBE has no dispersion term, so can put a state that dispersion binds, as it does a large adsorbed molecule, far too high. Short launches in RPBE start each run, seed its spins, and print the charges of r²SCAN+rVV10's orbitals, which they then hold still. Their energies and forces, of which VASP can warn, aren't used. HSE06's exact exchange is on VASP's coarser grid (PRECFOCK = Fast), which by an estimate puts about 1% of such cases off by 0.02 to 0.05 eV, or over 10% of a small value.", "search": "Paths were searched with the potential PET-MAD (PET-MAD-S 1.6, learned from r²SCAN without spin), with D3(BJ) added. From 4 choices of reacting atoms it relaxed 112 poses with the bonds half made, tried to climb from 16 of them to saddles, and drove the bonds from 10 other starts, and found 9 paths, repeats included. One of the lowest paths was then tried in DFT. A lower path, or another reaction altogether, may exist. Any barrier between the gas and the path's start wasn't searched for in DFT. Beside those counts, a second search from 36 new starts, with another learned potential, offered DFT no further path. The lowest product was sought from poses of the whole gas, and then by 208 relaxations in another learned potential, with the fragments set down at random sites or as in like cases' products. DFT relaxed 4 of the forms that those searches gave. The times that are listed leave out those searches' runs on the potentials.", "zero_point_terms": "They are harmonic, from the vibrations of 10 atoms at and around the reacting bonds, with all the others held. DFT's are from central differences of 0.03 Å, which soften the turning of an X–H, so that a free H₂'s or HF's reads up to about 200i cm⁻¹. "}, "known_errors": ["This sort of step hasn't been checked against measurements. Where 17 saddles from the same search were set against experiments, mostly for small molecules on silicon and metals, r²SCAN+rVV10's energy from the gas was off by 0.38 eV on average (70% of their mean size), and too low in 16. These checks, and any counts of repeated searches, are from calculations in our DFT code, another code. The quickest 26 of 28 steps that were searched afresh in both codes had the same sort of outcome, though in one a search found only a part of the path. Their r²SCAN+rVV10 barriers and other energies differed by a mean 0.018 eV (under 2%), and by at most 0.05 eV but for two reaction energies (0.13 and 0.28 eV), whose searches probably found different products. The other 2 weren't compared.", "In a random 44 steps with a whole barrier, a harder search from another seed moved that by a mean 0.04 eV (3%), and lowered no highest saddle by over 0.05 eV, but in two it found only a barrier 0.3 or 0.5 eV (5 or 48%) higher. Of eight with a partial or stray path, it lowered one by 1.05 eV (75% of those barriers' mean). Of 11 with no barrier, it gave a saddle in one. ", "Energies are electronic ones, extrapolated to no smearing, with no zero-point, thermal or entropy terms and no spin–orbit coupling. They hold for this slab and coverage, and the slab's size wasn't varied for this case."], "doubts": ["Some of these results are doubtful; see the notes after them."], "reacting_bonds": {"mechanism_searched": "One P–F bond parts. The halves were drawn towards open atoms of the surface, but are free to end anywhere, or to part further.", "site_and_mechanism": "with F drawn to Si and P to N", "bonds_to_break": ["F98–P97"], "pairs_that_the_search_drew_together": ["Si79–F98", "N67–P97"]}, "outcome": "No barrier was found along this path. DFT followed it downhill to the reacted state. It starts 0.27 eV below the reactants apart, with the gas's nearest atom 3.2 Å from one of the surface's. The gas can also stay whole, as the adsorbed complex, and the barrier from that is unknown.", "values": [{"quantity": "barrier from the path's start to its end", "definition": "No saddle was found, in r²SCAN+rVV10. The other methods didn't test that.", "eV": {"r²SCAN+rVV10": 0.0}}, {"quantity": "adsorption energy", "definition": "The energy of the adsorbed complex less that of the reactants apart. It's negative where the gas binds, before it reacts. Only places near the reacting sites were searched.", "eV": {"r²SCAN+rVV10": -0.88, "HSE06-D3(BJ)": -0.92, "rev-vdW-DF2": -0.67, "RPBE": -0.29}, "agreement": "The slab's 3 methods with dispersion agree on the sign, and span 0.25 eV, or 28% of r²SCAN+rVV10's value. RPBE, without dispersion, has the same sign as r²SCAN+rVV10.", "zero_point_term_to_add_eV": {"r²SCAN+rVV10": 0.06}}, {"quantity": "reaction energy", "definition": "The energy of the path's end less that of the reactants apart. It's negative where the step releases energy. The product is the minimum in which this path ends, and may not be the lowest.", "eV": {"r²SCAN+rVV10": -4.26, "HSE06-D3(BJ)": -4.26, "rev-vdW-DF2": -3.94, "RPBE": -3.15}, "agreement": "The slab's 3 methods with dispersion agree on the sign, and span 0.32 eV, or 8% of r²SCAN+rVV10's value. RPBE, without dispersion, has the same sign as r²SCAN+rVV10.", "zero_point_term_to_add_eV": {"r²SCAN+rVV10": 0.05}}], "notes": ["A separate search over sites and conformers found no product of this equation alone that lies more than 0.05 eV below this path's."], "states": {"about": "All of these are r²SCAN+rVV10's, unless a key names another method. An atom's number is its place in the cell, and a bonded neighbour is any atom within about 1.3 times the sum of the covalent radii, which at a saddle can be a mere contact. Energies count from the surface before the step, with any arriving gas far away. A slab's gap and edges are those of the whole thin slab at its k-points, surface states and underside included, so they aren't the material's own. Where a molecule has no bound empty level, its LUMO is a state of its box. The dipole is the whole cell's, and is positive where its positive end is on top. Bader's charges are from VASP's smooth valence density, in basins that critic2 found, and in tests lay up to 0.23 e from those of our DFT code (about 6% of Si's, and 10% of H's). ", "in_order": [{"state": "the surface before the step", "is": "a minimum", "bonded_neighbours_Å": {"N67": "Si79 1.65, Si80 1.69, Si49 1.80", "Si79": "N65 1.63, N69 1.65, N67 1.65"}, "bader_charges_e": {"N67": -2.3, "Si79": 2.99}, "gap_eV": {"r²SCAN+rVV10": 1.86, "HSE06-D3(BJ)": 2.74}, "band_edges_from_the_vacuum_eV": {"r²SCAN+rVV10": {"highest_filled": -5.13, "lowest_empty": -3.27}, "HSE06-D3(BJ)": {"highest_filled": -5.7, "lowest_empty": -2.96}}, "dipole_e_Å": -0.93}, {"state": "the arriving gas", "is": "a molecule of PF₃", "lengths_Å": {"F98–P97": 1.57}, "bonded_neighbours_Å": {"P97": "F98 1.57, F99 1.57, F100 1.57", "F98": "P97 1.57"}, "bader_charges_e": {"P97": 2.4, "F98": -0.8}, "homo_lumo_gap_eV": {"r²SCAN+rVV10": 7.1, "HSE06-D3(BJ)": 8.04}}, {"state": "the adsorbed complex", "is": "a minimum off the path, the lowest that was found with the gas whole, which may lie at another site", "energy_eV": -0.88, "lengths_Å": {"F98–P97": 1.53, "P97–Si79": 2.36, "P97–N67": 3.12}, "bonded_neighbours_Å": {"N67": "Si79 1.67, Si80 1.69, Si49 1.79", "Si79": "N65 1.65, N69 1.67, N67 1.67, P97 2.36", "P97": "F100 1.53, F98 1.53, F99 1.53, Si79 2.36", "F98": "P97 1.53"}, "bader_charges_e": {"N67": -2.3, "Si79": 3.02, "P97": 2.36, "F98": -0.77, "sum over the atoms from the gas": 0.05}, "gap_eV": {"r²SCAN+rVV10": 1.89, "HSE06-D3(BJ)": 2.78}, "dipole_e_Å": -0.33, "other_bonds_since_the_reactants": "Si79–P97 formed"}, {"state": "the path's start", "is": "no minimum, but the point from which DFT's free relaxation began, as the potential's search placed it", "energy_eV": -0.27, "lengths_Å": {"F98–P97": 1.59, "Si79–F98": 3.2, "N67–P97": 3.81}}, {"state": "the path's end", "is": "a minimum", "energy_eV": -4.26, "lengths_Å": {"F98–P97": 3.66, "Si79–F98": 1.58, "N67–P97": 3.03}, "bonded_neighbours_Å": {"N67": "Si80 1.66, Si79 1.75, Si49 1.77", "Si79": "F98 1.58, N65 1.69, N69 1.72, N67 1.75", "P97": "F99 1.59, F100 1.60, N73 1.72", "F98": "Si79 1.58"}, "bader_charges_e": {"N67": -2.3, "Si79": 3.16, "P97": 2.28, "F98": -0.85, "sum over the atoms from the gas": -0.2}, "gap_eV": {"r²SCAN+rVV10": 2.06, "HSE06-D3(BJ)": 2.94}, "dipole_e_Å": -0.96, "other_bonds_since_the_reactants": "N73–P97 formed, and N44–Si80 parted"}]}, "structures": {"about": "Positions in Å of the reacting groups and the atoms that hold them, with the vacuum along +z. The minima and saddles are r²SCAN+rVV10's. The slab is periodic in its plane, so two bonded atoms may be printed a cell apart.", "the path's start": "Si49 4.00 10.17 11.40; N65 0.35 8.12 12.02; N67 3.02 9.00 12.37; N69 0.86 10.88 12.36; N73 4.87 11.10 12.38; Si79 1.40 9.32 12.35; Si80 3.70 7.55 11.83; P97 3.34 9.44 16.14; F98 1.87 9.44 15.51; F99 3.70 7.96 15.76; F100 2.90 9.16 17.62", "the path's end": "Si49 3.92 10.03 11.29; N65 0.33 8.11 12.05; N67 2.99 8.96 12.35; N69 0.84 10.83 12.34; N73 4.80 11.06 12.36; Si79 1.33 9.25 12.80; Si80 3.55 7.41 12.20; P97 4.27 11.17 13.99; F98 1.27 9.10 14.37; F99 5.32 10.19 14.68; F100 5.07 12.51 14.35"}, "notes_on_the_results": {"doubts": ["This is the cleaved face, on which half of the threefold Si atoms have sunk towards a fourth N. It has states in the gap.", "By the path's end, N44–Si80 parted too. The search didn't ask for that, and the energies include it."]}, "run_times": ["search for the step's paths with the learned potential PET-MAD and D3(BJ) (100 atoms): 2,528 s on 16 vCPUs (Intel Xeon).", "starts for a second search with the learned potential PET-MAD and D3(BJ) (100 atoms): 337 s on 8 vCPUs (AMD EPYC).", "searches for saddles and their ends with a learned potential, and not DFT (100 atoms): 37 s on one shared H100.", "r²SCAN+rVV10 relaxation in VASP, with the learned potential PET-MAD choosing the steps, 8 runs (96 to 100 atoms): 243 to 581 s each on 32 vCPUs (AMD EPYC, Intel Xeon).", "r²SCAN+rVV10 single point in VASP, after a rough start in RPBE, 10 runs (96 to 100 atoms): 158 to 597 s each on 32 vCPUs (AMD EPYC, Intel Xeon).", "r²SCAN+rVV10 relaxation of a molecule in VASP, with the learned potential PET-MAD choosing the steps (4 atoms): 199 s on 8 vCPUs (Intel Xeon).", "r²SCAN+rVV10 single point of a molecule in VASP, after a rough start in RPBE (4 atoms): 167 s on 8 vCPUs (AMD EPYC).", "r²SCAN+rVV10 search for saddles and their ends in VASP, with the learned potential PET-MAD choosing the steps (100 atoms): 1,508 s on 32 vCPUs (AMD EPYC).", "rev-vdW-DF2 single point of a molecule in VASP, after a rough start in RPBE (4 atoms): 34 s on 8 vCPUs (AMD EPYC).", "RPBE single point of a molecule in VASP, after a rough start in RPBE (4 atoms): 20 s on 8 vCPUs (AMD EPYC).", "HSE06-D3(BJ) single point of a molecule in VASP, after a rough start in RPBE (4 atoms): 28 s on 8 vCPUs (AMD EPYC).", "rev-vdW-DF2 single point in VASP, after a rough start in RPBE, 3 runs (96 to 100 atoms): 113 to 189 s each on 16 vCPUs (AMD EPYC).", "RPBE single point in VASP, after a rough start in RPBE, 3 runs (96 to 100 atoms): 131 to 194 s each on 16 vCPUs (AMD EPYC, Intel Xeon).", "HSE06-D3(BJ) single point in VASP, after a rough start in RPBE, 3 runs (96 to 100 atoms): 216 to 385 s each on 32 vCPUs (AMD EPYC).", "r²SCAN+rVV10 force constants by finite differences in VASP, 3 runs (96 to 100 atoms): 1,872 to 2,910 s each on 32 vCPUs (AMD EPYC, Intel Xeon).", "r²SCAN+rVV10 force constants by finite differences in VASP (4 atoms): 601 s on 8 vCPUs (AMD EPYC)."]}